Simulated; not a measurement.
{"formula": "BaSrAg2H6", "space_group": "C2/c", "property": "spin–orbit splittings at the band edges", "method": {"name": "r²SCAN with spin–orbit coupling", "program": "dft", "known_error": "In our tests on 11 semiconductors with no atom heavier than tellurium, r²SCAN's split-off energies were typically 5% under the measured ones (in Carrier and Wei, arXiv:cond-mat/0403409), while its gaps are usually too narrow, and its spin splittings have had only one test against measurement (Sakano et al., arXiv:1205.3005)."}, "notes": ["The bands, and so the gap, were made self-consistent with spin–orbit coupling, with no atom moved.", "The crystal has an inversion, which with time reversal keeps every level twofold, so no band's spins are split.", "Coordinates of k are in the reciprocal axes of the conventional cell."], "values": {"r²SCAN_gap_without_the_coupling_eV": 0.74, "r²SCAN_gap_with_the_coupling_eV": 0.74, "valence_top_at": "Γ", "conduction_bottom_at": "zone-boundary point k = (0.5, 0.5, −0.5)", "valence_spin_splitting_meV": 0, "valence_spin_splitting_coefficient_α_eV_Å": 0, "conduction_spin_splitting_meV": 0, "conduction_spin_splitting_coefficient_α_eV_Å": 0}, "structure": {"cell": {"a": 9.006, "b": 10.522, "c": 6.92, "beta": 109.18}, "sites": [["Ba", "4e", 0, 0.1681, 0.25], ["Sr", "4e", 0, 0.5766, 0.25], ["Ag", "8f", 0.1991, 0.1353, 0.8319], ["H", "8f", 0.075, 0.3848, 0.1124], ["H", "8f", 0.1691, 0.2572, 0.6524], ["H", "8f", 0.1742, 0.0323, 0.0169]], "relaxed_in": "r²SCAN", "starting_structure": "a calculated one from the Alexandria database"}, "ground_state": {"method": "r²SCAN", "program": "dft", "energy_above_hull_meV_per_atom": 62, "magnetic_order": "none"}, "notes_on_the_results": {"notes": ["Without the coupling, neither edge is a threefold level that lies clear of the other bands, so no split-off energy is given.", "The remaining notes are on the crystal's structure and ground state.", "At its size, the gap in r²SCAN is typically 20 to 40% too narrow, by our tests, and can be under half the real one."]}, "run_times": {"this_property": ["r²SCAN+SOC single point with band energies (20 atoms, 48 k-points, with a search for the band edges over many further k-points): 21 s on 16 vCPUs (Intel Xeon)."]}}